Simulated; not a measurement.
{"formula": "CsSmCdSe3", "space_group": "Cmcm", "property": "relaxed structure and ground state", "method": {"name": "PBEsol", "program": "VASP 6.6.1", "in_general": "The crystal is relaxed with density functional theory in VASP, a plane-wave PAW code, using PBEsol, a GGA functional, with spin. DFT starts from a learned potential's guess (PET-MAD or PET-OMat) where that lies near the starting structure, and from the starting structure too where the guess goes far. A few collinear magnetic orders are tried wherever a moment survives, and the relaxation keeps the starting symmetry unless such an order lowers it. All this is at 0 K, for perfectly ordered crystals, without zero-point energy, spin–orbit coupling, a Hubbard U or long-range dispersion forces. VASP gives the energies, forces and stresses, and our own optimiser moves the atoms and the cell, with the stress corrected for the finite cutoff.", "caveats": ["Holding 4f in the core can leave false steps in formation energy against La and Lu, which keep it in the valence. We haven't measured them in PBEsol. A frozen 4f shell overstates the lanthanides' contraction. In our r²SCAN tests against measured cells, insulators' volumes were typically 2% too large with Pr or Nd and 1 to 2% too small with Dy to Tm, against 0.5% too large with Y, La or Lu.", "Our PAW files hold the 4f electrons of Sm in the core, as those of a trivalent ion, so its 4f moments and levels are left out unless a method treats that shell by name."]}, "notes": ["Sm is calculated as trivalent, with its 4f electrons held in the core, so their moment and levels are left out.", "Holding 4f in the core can leave false steps in formation energy against La and Lu, which keep it in the valence. We haven't measured them in PBEsol. A frozen 4f shell overstates the lanthanides' contraction. In our r²SCAN tests against measured cells, insulators' volumes were typically 2% too large with Pr or Nd and 1 to 2% too small with Dy to Tm, against 0.5% too large with Y, La or Lu."], "values": {"volume_Å3_per_atom": 31.34, "density_g_per_cm3": 5.59, "formation_energy_eV_per_atom": -1.359, "band_gap_eV": 2.0, "least_direct_gap_eV": 2.0, "magnetic_order_without_4f_moments": "none"}, "structure": {"cell": {"a": 4.281, "b": 15.812, "c": 11.114}, "sites": [["Cs", "4c", 0, 0.2547, 0.25], ["Sm", "4a", 0, 0, 0], ["Cd", "4c", 0, 0.5376, 0.25], ["Se", "4c", 0, 0.9363, 0.25], ["Se", "8f", 0, 0.3784, 0.5498]], "relaxed_in": "PBEsol", "starting_structure": "a measured one from the Crystallography Open Database", "before_relaxation": {"space_group": "Cmcm", "cell": {"a": 4.3, "b": 15.779, "c": 11.201}, "sites": [["Cs", "4c", 0, 0.2575, 0.25], ["Sm", "4a", 0, 0, 0], ["Cd", "4c", 0, 0.5407, 0.25], ["Se", "4c", 0, 0.9397, 0.25], ["Se", "8f", 0, 0.3783, 0.5488]]}}, "measured": ["Measured at 153 K: a = 4.300 Å, b = 15.779 Å and c = 11.201 Å (Mitchell et al., Inorganic Chemistry, 2003; COD 4313791). The relaxed volume is 1.0% smaller. In the measured cell, the relaxed fractional coordinates put every atom within 0.06 Å of its measured place."], "notes_on_the_results": {"notes": ["Relaxed CsSmCdSe₃: space group Cmcm, 12 atoms in the primitive cell, 31.34 Å³ per atom, 5.59 g/cm³", "Neighbours: Cs has 8 Se (2 at 3.58, 4 at 3.74 and 2 at 3.86 Å). Sm has 6 Se (4 at 2.93 and 2 at 2.96 Å) [SmSe₆ octahedron, angles 86 to 94°]. Cd has 4 Se (2 at 2.59 and 2 at 2.67 Å) [CdSe₄ tetrahedron, angles 106 to 118°]. Se1 has 2 Cd at 2.67 Å (106° apart), 2 Sm at 2.96 Å and 2 Cs at 3.58 Å. Se2 has 1 Cd at 2.59 Å, 2 Sm at 2.93 Å and 3 Cs (2 at 3.74 and 1 at 3.86 Å). The shortest Sm–Cd distance is 3.56 Å.", "Formation energy: −1.359 eV per atom, from bcc Cs (space group Im-3m), rhombohedral Sm (space group R-3m), hcp Cd (space group P6_3/mmc) and trigonal Se (space group P3_121).", "Magnetism: no moments survive from a start with parallel spins. Sm's 4f moment is left out, since its 4f electrons are held in the core.", "Band gap (PBEsol): 2.00 eV, direct, at Γ."]}, "run_times": {"this_calculation": ["VASP, PBEsol single point, 2 runs (12 atoms): 74 s (81 k-points) and 1.9 min (20 k-points, spin-polarised, light settings) on 16 vCPUs (AMD EPYC).", "The learned potential PET-OMat, finite-difference Hessian to precondition DFT's relaxation (12 atoms): 8 s on 4 vCPUs (Intel Xeon).", "VASP, PBEsol relaxation (12 atoms, 20 k-points, 3 steps): 2.1 min on 16 vCPUs (AMD EPYC).", "VASP, PBEsol single point with band energies (12 atoms, 24 k-points, bands at 53 k-points): 1.8 min on 16 vCPUs (AMD EPYC).", "Together these used 1.9 vCPU-hours."]}}